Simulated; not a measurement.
{"material": "CaCu9Cd2", "space_group": "P4/mbm (127)", "method": "Plane-wave PAW DFT in our DFT code, on a perfect, fully ordered crystal, which may really be disordered, or stable only at another pressure or temperature. The main method, r²SCAN, relaxed it at 0 K within its space group, and searched its primitive cell for a lower electronic or magnetic state. Its Fermi surface is in r²SCAN, PBEsol, LAK (the meta-GGA of Lebeda, Aschebrock and Kümmel), HSE06 and r²SCAN with spin–orbit coupling, all from that structure and any moments, with no further search. Spin–orbit coupling is left out unless it's named. The interpolated bands were cut into sheets at a row of energies, for a thermal mean at 295 K, and Chambers's formula was summed over the electrons' semiclassical orbits on them, without magnetic breakdown. Except in any section on phonons, the scattering isn't calculated. Every state is assumed to have either the same mean free path λ or the same relaxation time, whose size then cancels from the weak-field Hall coefficient. In r²SCAN, PBEsol, LAK, HSE06 and r²SCAN with spin–orbit coupling the sheets are the program's coarser ones, since the run with the usual ones failed. The Hall tensors for assumed scattering in r²SCAN, PBEsol, LAK, HSE06 and r²SCAN with spin–orbit coupling, at 295 K, and any bands' parts of them, come instead from further runs, in which our own code summed the weak-field limit of Chambers's formula over the sheets' triangles, with no orbits. Those sheets were cut at the usual accuracy, though in PBEsol, LAK, HSE06 and r²SCAN with spin–orbit coupling without the program's optional refinement.", "definitions": "The Hall tensor R is that of E = (R B) × J, and is negative for electrons. Its mean is a third of its trace. The Hall density is 1/|eR|, from that mean, and counts the carriers only for a single round pocket. ρλ is the resistivity times an equal path, and its mean is that of the mean conductivity. The Hall mobility is the size of the mean R over the mean resistivity, so in an anisotropic metal it mixes directions. It's left out where the anisotropy is extreme, or puts it above the mobility for every choice of axes. The ballistic conductance is per area of the named plane. x lies along a, y in the plane of a and b, and z at right angles to both.", "tests": "Our tests, as shares of a Hall tensor's largest component (or of 0.5e-10 m³/C, if that is more), for assumed scattering: in the main method, finer meshes and sheets moved about 4,000 metals' tensors at 0 K by a median 0.3%, about one in 100 by over 10%, and the worst by 56%. Our own sum over the triangles stands in for the orbits where the usual sheets failed, where ρλ differs over tenfold between directions, or where the tensors at 0 and 295 K lie very far apart. In PBEsol, VASP with BoltzTraP2 repeated 131 cells of up to 8 atoms within a median 2.5% for equal paths and 5% for equal times, though a tenth were over about 20% off, and the worst 73%. The finer settings moved the mean transverse magnetoresistance at 100 T nm by a median 0.3% of itself and up to 20%, where it's over 0.001%. HSE06's k-mesh is twice as coarse as the others', and neither it nor the phonons' meshes were tested.", "lab_check": "Our Hall coefficients missed their lab check, which was fixed beforehand for equal paths. In 15 nonmagnetic compounds at room temperature, two of them silicides and none an aluminide, the main method's differed from the measured ones by a median 59%, with one sign wrong, and 5 of 14 elements' signs were wrong too. For equal times the compounds' differed by 57%, with no sign wrong. With the phonons' own scattering they differed by 39%, with no sign wrong, in the 14 that gave a value. Most of the measurements are of films or were read off figures, and three doubtful ones were left out. Other studies of three of our worst misses, which we looked for only afterwards, differ from those used by up to tenfold and lie nearer to ours, so these figures may overstate our errors up to twofold.", "doubts": ["Some of these results are doubtful; see the notes after them."], "with_the_phonons'_scattering": "Its phonons weren't calculated, so its stability is unchecked too.", "Hall_coefficient_at_295_K_for_assumed_scattering_1e-10_m3_C": {"r²SCAN": {"equal_mean_free_paths": {"field along a": -0.607, "field along c": -1.95, "mean": -1.05}, "equal_relaxation_times": {"field along a": -1.1, "field along c": -1.88, "mean": -1.36}}, "PBEsol": {"equal_mean_free_paths": {"field along a": -0.597, "field along c": -1.83, "mean": -1.01}, "equal_relaxation_times": {"field along a": -1.08, "field along c": -1.81, "mean": -1.32}}, "LAK": {"equal_mean_free_paths": {"field along a": -1.01, "field along c": -2.37, "mean": -1.46}, "equal_relaxation_times": {"field along a": -1.32, "field along c": -2.23, "mean": -1.63}}, "HSE06": {"equal_mean_free_paths": {"field along a": -0.822, "field along c": -1.98, "mean": -1.21}, "equal_relaxation_times": {"field along a": -1.41, "field along c": -1.94, "mean": -1.59}}, "r²SCAN with spin–orbit coupling": {"equal_mean_free_paths": {"field along a": -0.683, "field along c": -1.88, "mean": -1.08}, "equal_relaxation_times": {"field along a": -1.14, "field along c": -1.94, "mean": -1.41}}}, "its_mean_for_equal_paths": {"sign": "All 5 methods with a value have it negative, though they share that assumption.", "range_across_methods_1e-10_m3_C": 0.45, "as_percent_of_their_mean_size": 39.0}, "from_that_mean": {"r²SCAN": {"sign": "as of electrons", "Hall_density_1e22_per_cm3": 5.92, "Hall_density_per_atom": 0.854, "Hall_mobility_for_each_nm_of_path_cm2_V_s": 0.948}, "PBEsol": {"sign": "as of electrons", "Hall_density_1e22_per_cm3": 6.19, "Hall_density_per_atom": 0.893, "Hall_mobility_for_each_nm_of_path_cm2_V_s": 0.915}, "LAK": {"sign": "as of electrons", "Hall_density_1e22_per_cm3": 4.27, "Hall_density_per_atom": 0.616, "Hall_mobility_for_each_nm_of_path_cm2_V_s": 1.3}, "HSE06": {"sign": "as of electrons", "Hall_density_1e22_per_cm3": 5.17, "Hall_density_per_atom": 0.745, "Hall_mobility_for_each_nm_of_path_cm2_V_s": 1.1}, "r²SCAN with spin–orbit coupling": {"sign": "as of electrons", "Hall_density_1e22_per_cm3": 5.77, "Hall_density_per_atom": 0.832, "Hall_mobility_for_each_nm_of_path_cm2_V_s": 0.956}}, "by_band_in_r²SCAN_for_equal_paths": {"about": "The bands near the Fermi level, upwards in energy, but for those with next to no part. Two that a screw axis sticks together on a face of the zone count as one.", "bands": [{"percent_of_the_conductivity": 0.0, "part_of_the_mean_Hall_coefficient_1e-10_m3_C": 0.009}, {"percent_of_the_conductivity": 6.6, "part_of_the_mean_Hall_coefficient_1e-10_m3_C": 1.28}, {"percent_of_the_conductivity": 84.9, "part_of_the_mean_Hall_coefficient_1e-10_m3_C": -0.943}, {"percent_of_the_conductivity": 8.3, "part_of_the_mean_Hall_coefficient_1e-10_m3_C": -1.33}, {"percent_of_the_conductivity": 0.1, "part_of_the_mean_Hall_coefficient_1e-10_m3_C": -0.07}]}, "magnetoresistance": {"about": "The rise of the resistivity in a field, in % and to no finer than 0.001, for equal paths. It depends only on the field times the path. A mean is over fields and currents along x, y and z. These values have no lab check.", "transverse_mean": {"r²SCAN": {"100 T nm": 9.1, "1000 T nm": 120.0}, "PBEsol": {"100 T nm": 9.2, "1000 T nm": 120.0}, "LAK": {"100 T nm": 8.5, "1000 T nm": 120.0}, "HSE06": {"100 T nm": 9.4, "1000 T nm": 130.0}, "r²SCAN with spin–orbit coupling": {"100 T nm": 9.7, "1000 T nm": 150.0}}, "longitudinal_mean": {"r²SCAN": {"100 T nm": 5.0, "1000 T nm": 48.0}, "PBEsol": {"100 T nm": 5.1, "1000 T nm": 48.0}, "LAK": {"100 T nm": 4.7, "1000 T nm": 45.0}, "HSE06": {"100 T nm": 5.2, "1000 T nm": 49.0}, "r²SCAN with spin–orbit coupling": {"100 T nm": 4.6, "1000 T nm": 43.0}}, "in_r²SCAN_at_100_T_nm": {"field along x": {"current along x": 4.7, "current along y": 7.7, "current along z": 10.0}, "field along y": {"current along x": 7.7, "current along y": 4.7, "current along z": 10.0}, "field along z": {"current along x": 9.5, "current along y": 9.5, "current along z": 5.5}}}, "Fermi_surface": {"r²SCAN": {"rho_lambda_1e-16_ohm_m2": {"along a": 10.3, "along c": 13.1, "mean": 11.1}, "mean_speed_1e5_m_s": 7.37, "ballistic_conductance_1e15_S_m2": {"(001)": 0.594, "(100)": 0.7, "(110)": 0.682, "(101)": 0.63, "(111)": 0.659}}, "PBEsol": {"rho_lambda_1e-16_ohm_m2": {"along a": 10.2, "along c": 13.1, "mean": 11.0}, "mean_speed_1e5_m_s": 7.08, "ballistic_conductance_1e15_S_m2": {"(001)": 0.597, "(100)": 0.708, "(110)": 0.689, "(101)": 0.634, "(111)": 0.664}}, "LAK": {"rho_lambda_1e-16_ohm_m2": {"along a": 10.6, "along c": 13.1, "mean": 11.3}, "mean_speed_1e5_m_s": 7.28, "ballistic_conductance_1e15_S_m2": {"(001)": 0.592, "(100)": 0.685, "(110)": 0.671, "(101)": 0.625, "(111)": 0.651}}, "HSE06": {"rho_lambda_1e-16_ohm_m2": {"along a": 10.3, "along c": 12.7, "mean": 11.0}, "mean_speed_1e5_m_s": 9.08, "ballistic_conductance_1e15_S_m2": {"(001)": 0.613, "(100)": 0.708, "(110)": 0.691, "(101)": 0.645, "(111)": 0.67}}, "r²SCAN with spin–orbit coupling": {"rho_lambda_1e-16_ohm_m2": {"along a": 10.5, "along c": 13.4, "mean": 11.3}, "mean_speed_1e5_m_s": 7.28, "ballistic_conductance_1e15_S_m2": {"(001)": 0.581, "(100)": 0.687, "(110)": 0.672, "(101)": 0.618, "(111)": 0.647}}}, "at_0_K": {"Hall_coefficient_1e-10_m3_C": {"r²SCAN": {"equal_mean_free_paths": {"field along a": -0.731, "field along c": -1.52, "mean": -0.994}, "equal_relaxation_times": {"field along a": -1.01, "field along c": -1.72, "mean": -1.24}}}, "largest_change_of_a_component_with_finer_meshes_and_sheets_in_r²SCAN": {"equal_mean_free_paths": {"1e-10_m3_C": 0.005, "percent_of_the_largest_component": 0.4}, "equal_relaxation_times": {"1e-10_m3_C": 0.004, "percent_of_the_largest_component": 0.2}}}, "copper_calculated_likewise": {"Hall_coefficient_at_295_K_1e-10_m3_C": {"with_the_phonons'_scattering": {"r²SCAN": -0.399, "PBEsol": -0.389, "RPBE": -0.477}, "equal_mean_free_paths": {"r²SCAN": -0.357, "PBEsol": -0.358, "LAK": -0.35, "HSE06": -0.375}, "equal_relaxation_times": {"r²SCAN": -0.452, "PBEsol": -0.453, "LAK": -0.444, "HSE06": -0.472}}, "transverse_magnetoresistance_at_100_T_nm_percent": {"r²SCAN": 0.027, "PBEsol": 0.027, "LAK": 0.027, "HSE06": 0.028}}, "structure_in_r²SCAN": {"conventional_cell": {"lengths_A": [8.3135, 8.3135, 5.0094], "angles_deg": [90.0, 90.0, 90.0]}, "primitive_vectors_A": [[8.3135, 0.0, 0.0], [0.0, 8.3135, 0.0], [0.0, 0.0, 5.0094]], "fractional_sites": [["Ca", 0.0, 0.0, 0.0], ["Ca", 0.5, 0.5, 0.0], ["Cu", 0.0, 0.5, 0.5], ["Cu", 0.5, 0.0, 0.5], ["Cu", 0.0642, 0.2066, 0.5], ["Cu", 0.9358, 0.7934, 0.5], ["Cu", 0.7934, 0.0642, 0.5], ["Cu", 0.2066, 0.9358, 0.5], ["Cu", 0.4358, 0.7066, 0.5], ["Cu", 0.5642, 0.2934, 0.5], ["Cu", 0.7066, 0.5642, 0.5], ["Cu", 0.2934, 0.4358, 0.5], ["Cu", 0.1776, 0.6776, 0.2474], ["Cu", 0.8224, 0.3224, 0.2474], ["Cu", 0.3224, 0.1776, 0.2474], ["Cu", 0.6776, 0.8224, 0.2474], ["Cu", 0.3224, 0.1776, 0.7526], ["Cu", 0.6776, 0.8224, 0.7526], ["Cu", 0.1776, 0.6776, 0.7526], ["Cu", 0.8224, 0.3224, 0.7526], ["Cd", 0.3777, 0.8777, 0.0], ["Cd", 0.6223, 0.1223, 0.0], ["Cd", 0.1223, 0.3777, 0.0], ["Cd", 0.8777, 0.6223, 0.0]]}, "notes_on_the_results": {"doubts": ["In HSE06 the program warned of a possible lower state, with a gap or unpaired spins, though true metals can get that warning too. None was searched for."]}, "run_times": ["r²SCAN relaxation of the crystal, with a search for lower electronic states, in our DFT code (24 atoms): 170 s on 32 vCPUs (AMD EPYC).", "r²SCAN Fermi sheets at 295 K, with their orbits in a magnetic field, in our DFT code, in which at least one calculation stopped for want of memory, 2 runs: 174 to 312 s each on 16 vCPUs (AMD EPYC, AMD EPYC 9755).", "r²SCAN Fermi sheets at 295 K, with their orbits in a magnetic field, in our DFT code (24 atoms): 454 s on 32 vCPUs (AMD EPYC).", "r²SCAN Fermi sheets at 0 K, with their orbits in a magnetic field, in our DFT code (24 atoms): 163 s on 16 vCPUs (AMD EPYC).", "PBEsol Fermi sheets at 295 K, with their orbits in a magnetic field, in our DFT code, in which at least one calculation stopped for want of memory, 2 runs: 288 to 546 s each on 16 vCPUs (AMD EPYC 9755, Intel Xeon).", "PBEsol Fermi sheets at 295 K, with their orbits in a magnetic field, in our DFT code (24 atoms): 396 s on 32 vCPUs (Intel Xeon).", "LAK Fermi sheets at 295 K, with their orbits in a magnetic field, in our DFT code, in which at least one calculation stopped for want of memory, 2 runs: 398 to 603 s each on 16 vCPUs (AMD EPYC 9755, Intel Xeon).", "LAK Fermi sheets at 295 K, with their orbits in a magnetic field, in our DFT code (24 atoms): 536 s on 32 vCPUs (Intel Xeon).", "HSE06 Fermi sheets at 295 K, with their orbits in a magnetic field, in our DFT code, in which at least one calculation stopped for want of memory, 2 runs: 456 to 642 s each on 16 vCPUs (AMD EPYC 9755, Intel Xeon).", "HSE06 Fermi sheets at 295 K, with their orbits in a magnetic field, in our DFT code (24 atoms): 963 s on 32 vCPUs (Intel Xeon).", "r²SCAN with spin–orbit coupling Fermi sheets at 295 K, with their orbits in a magnetic field, in our DFT code, in which at least one calculation stopped for want of memory, 2 runs: 717 to 1,017 s each on 16 vCPUs (AMD EPYC).", "r²SCAN with spin–orbit coupling Fermi sheets at 295 K, with their orbits in a magnetic field, in our DFT code, in which at least one calculation stopped for want of memory: 683 s on 32 vCPUs (Intel Xeon).", "r²SCAN with spin–orbit coupling Fermi sheets at 295 K, with their orbits in a magnetic field, in our DFT code (24 atoms): 949 s on 32 vCPUs (Intel Xeon).", "r²SCAN Fermi sheets at 0 K, with their orbits in a magnetic field, in our DFT code, in which at least one calculation stopped for want of memory: 429 s on 16 vCPUs (AMD EPYC 9755).", "r²SCAN Fermi sheets at 0 K, with their orbits in a magnetic field, in our DFT code (24 atoms): 213 s on 32 vCPUs (Intel Xeon).", "r²SCAN Fermi sheets at 295 K, for the sum over their triangles, in our DFT code, in which at least one calculation stopped for want of memory: 152 s on 16 vCPUs (AMD EPYC).", "r²SCAN Fermi sheets at 295 K, for the sum over their triangles, in our DFT code (24 atoms): 3,560 s on 32 vCPUs (AMD EPYC).", "PBEsol Fermi sheets at 295 K, for the sum over their triangles, in our DFT code, in which at least one calculation stopped for want of memory: 208 s on 16 vCPUs (Intel Xeon).", "PBEsol Fermi sheets at 295 K, for the sum over their triangles, in our DFT code (24 atoms): 143 s on 32 vCPUs (Intel Xeon).", "LAK Fermi sheets at 295 K, for the sum over their triangles, in our DFT code, in which at least one calculation stopped for want of memory: 155 s on 16 vCPUs (AMD EPYC).", "LAK Fermi sheets at 295 K, for the sum over their triangles, in our DFT code (24 atoms): 139 s on 32 vCPUs (Intel Xeon).", "HSE06 Fermi sheets at 295 K, for the sum over their triangles, in our DFT code, in which at least one calculation stopped for want of memory: 419 s on 16 vCPUs (Intel Xeon).", "HSE06 Fermi sheets at 295 K, for the sum over their triangles, in our DFT code (24 atoms): 134 s on 32 vCPUs (AMD EPYC).", "r²SCAN with spin–orbit coupling Fermi sheets at 295 K, for the sum over their triangles, in our DFT code, in which at least one calculation stopped for want of memory, 2 runs: 848 to 1,122 s each on 16 vCPUs (Intel Xeon).", "r²SCAN with spin–orbit coupling Fermi sheets at 295 K, for the sum over their triangles, in our DFT code, in which at least one calculation stopped for want of memory, 2 runs: 228 to 384 s each on 32 vCPUs (AMD EPYC, Intel Xeon).", "r²SCAN with spin–orbit coupling Fermi sheets at 295 K, for the sum over their triangles, in our DFT code (24 atoms): 862 s on 32 vCPUs (Intel Xeon).", "Fermi sheets in our DFT code, for the sum over their triangles, with no result as it passed its time limit: 14,404 s on 32 vCPUs (AMD EPYC)."]}